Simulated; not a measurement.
{"material": "amorphous B₂₆Si₂₆Al₂₅Ba₂₃ oxide", "family": "silicate glasses and oxynitrides", "design": {"base": "Si", "second": "B", "second_percent": 26, "third": "Al", "third_percent": 25, "fourth": "Ba", "fourth_percent": 23, "nitrogen": 0}, "nominal_atomic_percent": {"Al": 9.94, "B": 10.34, "Ba": 9.15, "O": 60.24, "Si": 10.34}, "method": "One cell of this glass, which learned potentials quenched from the melt and DFT then relaxed. One cell's values scatter about the glass's. Springs kept the hot anions from pairing. So fast a quench leaves more disorder than a real glass has, and the composition may really crystallise or unmix. VASP then calculated the cells in r²SCAN+rVV10 at one k-point, without spin. A cell counts as relaxed if no force is over 0.15 eV/Å. A learned potential proposes how the ions follow a strain or a field, and directions in which it slides are pinned. That can leave one cell's modulus a fifth too high. The moduli are Voigt's averages, an upper bound. Neighbours are counted within 1.32 times the cation's usual distance to its three nearest anions, and their means are over the cations. The mean bond length averages each kind of bond's median. The formation energy is from the elements' crystals and molecules, whose runs had their own cutoff and k-meshes, with no correction. The electrons' responses are plain r²SCAN's. The spectrum is of independent electrons on a finer mesh, with the empty bands raised by HSE06's shift. Tauc's line is fitted where α is 30,000 to 200,000 per cm, and no gap is given where it ends well below the cells' lowest transitions. The index is at 633 nm, from ε∞ in a finite field, with that spectrum's dispersion.", "check_against_measurements": {"summary": "Against measurements on dense films and bulk glasses of oxides and oxynitrides, this method's mean error, and its root-mean-square error in a change, were: density 1% low and 5% (45 cases); Young's modulus 18% low and 21% (29 cases); index 1% high and 3% (34 cases); dielectric constant κ 3% low and 37% (76 cases); Tauc gap 13% low and 23% (31 cases, and 1 with no value). Over amorphous materials of all sorts, they were 1% high and 2% for 50 bond lengths, and 1% high and 13% for 53 coordination numbers. No formation energy or thermal conductivity was compared.", "properties": {"density": {"bar": "met", "least_change_taken_as_resolved": "12%"}, "Young's modulus": {"bar": "missed, with an error in a change of 21% (23% among films), against a bar of 11% and 64% for predicting no change", "least_change_taken_as_resolved": "26%"}, "refractive index": {"bar": "missed, with an error in a change of 4.1% among films, against a bar of 3.5% and 19% for predicting no change", "least_change_taken_as_resolved": "7%"}, "dielectric constant κ": {"bar": "missed, with an error in a change of 37% (45% among films), against a bar of 15% and 90% for predicting no change", "least_change_taken_as_resolved": "57%"}, "Tauc gap": {"bar": "missed, with an error in a change of 23%, against a bar of 9% and 39% for predicting no change", "least_change_taken_as_resolved": "26%"}, "mean bond length": {"bar": "missed, with an error in a change of 2.7% among films, against a bar of 2% and 22% for predicting no change", "least_change_taken_as_resolved": "4%"}, "mean coordination number": {"bar": "missed, with an error in a change of 13% (15% among films), against a bar of 10% and 69% for predicting no change", "least_change_taken_as_resolved": "17%"}}}, "atoms_in_the_cell": {"Al": 10, "B": 10, "Ba": 9, "O": 59, "Si": 10}, "density_g_per_cm3": 3.572, "youngs_modulus_gpa": 53.801, "mean_coordination": 4.949, "mean_bond_length_angstrom": 2.113, "formation_energy_ev_per_atom": -3.069, "bulk_modulus_gpa": 47.557, "shear_modulus_gpa": 20.512, "failures": [], "structure_from_the_learned_potential": {"cubic_cell_side_angstrom": 11.013, "positions_angstrom": {"Al": [[10.78, 8.545, 9.322], [10.742, 7.818, 1.444], [2.849, 8.44, 9.053], [5.212, 9.416, 7.192], [8.582, 1.719, 1.798], [1.97, 1.244, 6.285], [3.93, 10.801, 0.472], [8.586, 7.028, 10.871], [8.593, 10.862, 4.538], [3.131, 9.78, 4.866]], "B": [[5.742, 1.739, 1.249], [4.737, 4.735, 6.318], [8.446, 9.849, 9.627], [4.295, 3.681, 0.627], [3.225, 0.156, 8.716], [9.511, 3.669, 3.563], [8.404, 4.15, 10.764], [9.533, 6.307, 2.738], [9.834, 10.697, 1.804], [4.151, 2.847, 5.115]], "Ba": [[1.712, 5.067, 9.88], [2.133, 5.66, 2.968], [6.602, 9.418, 2.444], [0.121, 8.404, 5.347], [2.104, 1.783, 2.619], [0.469, 1.025, 9.796], [5.743, 5.812, 9.058], [6.433, 4.994, 2.99], [5.965, 1.87, 8.768]], "O": [[10.481, 7.563, 7.877], [5.45, 10.269, 10.777], [2.315, 9.031, 3.517], [3.867, 8.632, 6.055], [9.836, 3.463, 4.947], [8.902, 0.04, 2.803], [4.44, 6.402, 1.766], [0.127, 5.302, 0.902], [4.454, 10.706, 4.257], [8.15, 3.647, 9.472], [2.192, 6.713, 5.306], [9.208, 3.35, 0.595], [8.434, 7.065, 6.32], [2.726, 7.147, 7.882], [4.11, 4.136, 10.378], [5.695, 8.488, 8.67], [1.527, 7.885, 1.339], [8.693, 9.131, 4.769], [4.626, 6.12, 6.46], [0.918, 2.812, 0.545], [3.493, 3.742, 1.707], [1.343, 9.179, 9.409], [9.059, 2.526, 7.313], [9.059, 5.147, 3.239], [2.723, 1.055, 7.849], [6.995, 1.216, 1.254], [2.254, 10.604, 1.253], [5.353, 0.165, 6.729], [8.915, 7.102, 1.709], [5.3, 2.143, 4.952], [1.827, 10.693, 5.538], [9.872, 0.736, 0.922], [5.959, 7.797, 0.103], [9.666, 0.766, 5.451], [8.423, 2.851, 3.107], [10.81, 3.489, 9.146], [2.93, 2.29, 5.21], [9.432, 5.111, 7.613], [8.215, 6.899, 9.062], [0.518, 2.124, 6.555], [7.33, 10.418, 9.118], [6.512, 8.877, 6.184], [10.485, 9.542, 1.798], [3.676, 9.894, 8.357], [5.228, 3.959, 7.276], [7.892, 5.334, 0.113], [10.753, 3.412, 2.754], [3.3, 0.564, 10.013], [6.934, 0.243, 4.486], [3.51, 7.409, 10.345], [4.284, 4.245, 5.079], [10.309, 7.568, 10.7], [4.625, 0.997, 1.548], [5.609, 3.05, 0.817], [7.966, 8.919, 10.635], [10.707, 6.94, 3.109], [9.723, 9.97, 9.268], [6.905, 7.312, 4.069], [3.968, 8.958, 1.409]], "Si": [[9.111, 6.685, 7.741], [9.451, 3.692, 8.381], [3.293, 7.091, 6.364], [10.027, 2.238, 5.982], [5.523, 0.527, 5.147], [6.323, 9.167, 10.01], [7.552, 8.049, 5.331], [2.35, 9.125, 1.916], [10.795, 3.765, 1.145], [4.434, 7.516, 0.659]]}}, "structure_relaxed_by_dft": {"cubic_cell_side_angstrom": 10.969, "positions_angstrom": {"Al": [[10.749, 8.496, 9.286], [10.706, 7.735, 1.434], [2.874, 8.411, 9.032], [5.19, 9.403, 7.148], [8.576, 1.71, 1.791], [1.986, 1.268, 6.276], [3.904, 10.739, 0.502], [8.513, 7.019, 10.849], [8.585, 10.832, 4.51], [3.124, 9.745, 4.837]], "B": [[5.74, 1.706, 1.256], [4.73, 4.736, 6.245], [8.427, 9.844, 9.578], [4.294, 3.636, 0.61], [3.212, 0.168, 8.7], [9.47, 3.649, 3.58], [8.329, 4.126, 10.746], [9.475, 6.291, 2.77], [9.838, 10.646, 1.755], [4.134, 2.867, 5.048]], "Ba": [[1.706, 5.078, 9.838], [2.153, 5.62, 2.993], [6.622, 9.392, 2.411], [0.116, 8.383, 5.335], [2.085, 1.776, 2.601], [0.456, 1.073, 9.686], [5.703, 5.79, 9.004], [6.403, 4.907, 2.98], [5.845, 1.895, 8.756]], "O": [[10.45, 7.479, 7.863], [5.412, 10.228, 10.729], [2.302, 8.936, 3.529], [3.84, 8.607, 6.031], [9.811, 3.429, 4.964], [8.969, 0.079, 2.8], [4.442, 6.335, 1.757], [0.102, 5.315, 0.921], [4.451, 10.645, 4.196], [8.045, 3.609, 9.461], [2.154, 6.654, 5.33], [9.152, 3.331, 0.613], [8.4, 7.084, 6.29], [2.773, 7.099, 7.884], [4.098, 4.078, 10.31], [5.681, 8.463, 8.619], [1.535, 7.802, 1.333], [8.641, 9.095, 4.683], [4.638, 6.119, 6.405], [0.917, 2.829, 0.525], [3.508, 3.698, 1.704], [1.356, 9.134, 9.369], [8.997, 2.478, 7.315], [9.015, 5.124, 3.277], [2.759, 1.102, 7.833], [6.986, 1.167, 1.29], [2.238, 10.536, 1.285], [5.318, 0.194, 6.664], [8.863, 7.08, 1.725], [5.267, 2.15, 4.837], [1.842, 10.677, 5.522], [9.832, 0.721, 0.853], [5.972, 7.758, 0.107], [9.667, 0.727, 5.468], [8.386, 2.83, 3.114], [10.695, 3.563, 9.139], [2.908, 2.331, 5.198], [9.236, 5.069, 7.543], [8.151, 6.898, 9.039], [0.521, 2.11, 6.614], [7.304, 10.412, 9.071], [6.475, 8.87, 6.124], [10.472, 9.481, 1.745], [3.676, 9.874, 8.321], [5.195, 3.933, 7.199], [7.838, 5.319, 0.135], [10.709, 3.392, 2.749], [3.249, 0.546, 10.01], [6.936, 0.278, 4.439], [3.526, 7.375, 10.316], [4.282, 4.267, 4.993], [10.248, 7.528, 10.654], [4.607, 0.989, 1.559], [5.621, 3.013, 0.787], [7.942, 8.922, 10.603], [10.658, 6.921, 3.129], [9.702, 9.926, 9.202], [6.863, 7.257, 4.029], [3.967, 8.903, 1.428]], "Si": [[9.042, 6.661, 7.712], [9.332, 3.683, 8.359], [3.284, 7.063, 6.347], [9.997, 2.208, 6.005], [5.509, 0.538, 5.079], [6.31, 9.145, 9.961], [7.507, 8.023, 5.277], [2.339, 9.048, 1.927], [10.745, 3.768, 1.143], [4.448, 7.469, 0.672]]}}, "run_times": ["melt and quench on the learned potential PET-MAD-S 1.6 (with VASP's single points, to correct its pressure), 6 runs (98 to 101 atoms): 8,030 to 15,821 s each on 4 vCPUs (AMD EPYC).", "r²SCAN+rVV10 relaxation in VASP, 6 runs (98 to 101 atoms): 317 to 1,574 s each on 16 vCPUs (AMD EPYC).", "r²SCAN response to a field in VASP, 4 runs (98 to 101 atoms): 1,480 to 4,605 s each on 16 vCPUs (AMD EPYC).", "r²SCAN+rVV10 force constants in VASP, 4 runs (98 to 101 atoms): 437 to 601 s each on 16 vCPUs (AMD EPYC).", "r²SCAN+rVV10 elastic constants in VASP, 6 runs (98 to 101 atoms): 736 to 1,916 s each on 16 vCPUs (AMD EPYC, Intel Xeon).", "HSE06 levels in VASP, 4 runs (98 to 101 atoms): 160 to 342 s each on 16 vCPUs (AMD EPYC, Intel Xeon).", "r²SCAN optical spectrum in VASP, 4 runs (98 to 101 atoms): 662 to 1,482 s each on 16 vCPUs (AMD EPYC)."]}